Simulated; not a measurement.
{"series": "dissociative adsorption, as the site changes (reaction: SiH₄(g) → SiH₃* + H*; crystal: Si; face: (001)-2×1; cover of the other sites: H)", "what_changes": "the site", "about": "These values are gathered from the members' own records, and the series may have further members that aren't given here. A pair of members is compared in the methods that have both. The methods disagree on it if two put it in opposite orders, each by more than any stated margin, and it's otherwise too close to tell if one is within that margin. Signs are counted likewise. A percentage is null where the mean size is within the margin. Agreement between methods doesn't show that they're right.", "quantities": [{"quantity": "the barrier from the lowest earlier minimum on the surface to the saddle, in eV", "methods_and_checks": [{"for": ["at neighbouring atoms of two dimers in one row (bare Si and bare Si)"], "about": "Plane-wave PAW DFT on slabs in the DFT code, with no zero-point terms. A learned potential proposed the structures, r²SCAN+rVV10 converged them, and any other method is a single point on those. This sort of step missed our check against measurements. Against 3 measured activation energies of hydrides' and HCl's sticking on Si(001) and Ge(001), with zero-point terms added and the lowest of our mechanisms for each, r²SCAN+rVV10 was off by 0.33 eV on average (98% of their mean size), and too low in each. On the same structures the error was 0.26 eV (77%) in HSE06-D3(BJ), 0.21 eV (62%) in rev-vdW-DF2, 0.19 eV (57%) in RPBE. An apparent activation energy of sticking is only a rough measure of the saddle's energy from the gas. RPBE has no dispersion term, so can put a state that dispersion binds, as it does a large adsorbed molecule, far too high. The methods' agreement is therefore also counted without it."}, {"for": ["at the two atoms of one dimer (bare Si and bare Si)"], "about": "Plane-wave PAW DFT on slabs in the DFT code, with no zero-point terms. A learned potential proposed the structures, r²SCAN+rVV10 converged them, and any other method is a single point on those. This sort of step missed our check against measurements. Against 3 measured activation energies of hydrides' and HCl's sticking on Si(001) and Ge(001), with zero-point terms added and the lowest of our mechanisms for each, r²SCAN+rVV10 was off by 0.33 eV on average (98% of their mean size), and too low in each. On the same structures the error was 0.26 eV (77%) in HSE06-D3(BJ), 0.21 eV (62%) in rev-vdW-DF2, 0.19 eV (57%) in RPBE. An apparent activation energy of sticking is only a rough measure of the saddle's energy from the gas. RPBE has no dispersion term, so can put a state that dispersion binds, as it does a large adsorbed molecule, far too high. The methods' agreement is therefore also counted without it. A value “on a cluster” is a hybrid's on the slab, corrected to the named method on a cluster that is cut from it, and so isn't independent of that hybrid's."}], "members": [{"member": "at neighbouring atoms of two dimers in one row (bare Si and bare Si)", "note": "Its own record lists a doubt. Its saddle is very loose, or another motion's.", "r²SCAN+rVV10": 0.15, "HSE06-D3(BJ)": 0.16, "rev-vdW-DF2": 0.0, "RPBE": 0.02}, {"member": "at the two atoms of one dimer (bare Si and bare Si)", "r²SCAN+rVV10": 0.2, "CCSD(T) on a cluster": 0.32, "HSE06-D3(BJ)": 0.21, "rev-vdW-DF2": 0.28, "RPBE": 0.27, "ωB97M-V on a cluster": 0.33}], "agreement": {"margin": 0.03, "all methods but RPBE and CCSD(T) on a cluster and ωB97M-V on a cluster": {"on_each_member's_sign": {"agree": 1, "disagree": 0, "too_close_to_tell": 1}, "on_each_pair's_order": {"agree": 1, "disagree": 0}}, "all methods": {"on_each_member's_sign": {"agree": 1, "disagree": 0, "too_close_to_tell": 1}, "on_each_pair's_order": {"agree": 1, "disagree": 0}}, "HSE06-D3(BJ) against r²SCAN+rVV10": {"on_each_member's_sign": {"agree": 2, "disagree": 0}, "on_each_pair's_order": {"agree": 1, "disagree": 0}, "mean_difference": 0.01, "mean_absolute_difference_as_percent_of_the_mean_size": 5.7, "mean_absolute_difference_in_changes_between_members_as_percent_of_their_mean_size": 0.0}, "rev-vdW-DF2 against r²SCAN+rVV10": {"on_each_member's_sign": {"agree": 1, "disagree": 0, "too_close_to_tell": 1}, "on_each_pair's_order": {"agree": 1, "disagree": 0}, "mean_difference": -0.035, "mean_absolute_difference_as_percent_of_the_mean_size": 65.7, "mean_absolute_difference_in_changes_between_members_as_percent_of_their_mean_size": 460.0}, "RPBE against r²SCAN+rVV10": {"on_each_member's_sign": {"agree": 1, "disagree": 0, "too_close_to_tell": 1}, "on_each_pair's_order": {"agree": 1, "disagree": 0}, "mean_difference": -0.03, "mean_absolute_difference_as_percent_of_the_mean_size": 57.1, "mean_absolute_difference_in_changes_between_members_as_percent_of_their_mean_size": 400.0}}}, {"quantity": "the largest rise on the whole way from the reactants to the products, any desorption included, in eV", "methods_and_checks": [{"for": ["at neighbouring atoms of two dimers in one row (bare Si and bare Si)"], "about": "Plane-wave PAW DFT on slabs in the DFT code, with no zero-point terms. A learned potential proposed the structures, r²SCAN+rVV10 converged them, and any other method is a single point on those. This sort of step missed our check against measurements. Against 3 measured activation energies of hydrides' and HCl's sticking on Si(001) and Ge(001), with zero-point terms added and the lowest of our mechanisms for each, r²SCAN+rVV10 was off by 0.33 eV on average (98% of their mean size), and too low in each. On the same structures the error was 0.26 eV (77%) in HSE06-D3(BJ), 0.21 eV (62%) in rev-vdW-DF2, 0.19 eV (57%) in RPBE. An apparent activation energy of sticking is only a rough measure of the saddle's energy from the gas. RPBE has no dispersion term, so can put a state that dispersion binds, as it does a large adsorbed molecule, far too high. The methods' agreement is therefore also counted without it."}, {"for": ["at the two atoms of one dimer (bare Si and bare Si)"], "about": "Plane-wave PAW DFT on slabs in the DFT code, with no zero-point terms. A learned potential proposed the structures, r²SCAN+rVV10 converged them, and any other method is a single point on those. This sort of step missed our check against measurements. Against 3 measured activation energies of hydrides' and HCl's sticking on Si(001) and Ge(001), with zero-point terms added and the lowest of our mechanisms for each, r²SCAN+rVV10 was off by 0.33 eV on average (98% of their mean size), and too low in each. On the same structures the error was 0.26 eV (77%) in HSE06-D3(BJ), 0.21 eV (62%) in rev-vdW-DF2, 0.19 eV (57%) in RPBE. An apparent activation energy of sticking is only a rough measure of the saddle's energy from the gas. RPBE has no dispersion term, so can put a state that dispersion binds, as it does a large adsorbed molecule, far too high. The methods' agreement is therefore also counted without it. A value “on a cluster” is a hybrid's on the slab, corrected to the named method on a cluster that is cut from it, and so isn't independent of that hybrid's."}], "members": [{"member": "at neighbouring atoms of two dimers in one row (bare Si and bare Si)", "note": "Its own record lists a doubt. Its saddle is very loose, or another motion's.", "r²SCAN+rVV10": 0.15, "HSE06-D3(BJ)": 0.16, "rev-vdW-DF2": 0.0, "RPBE": 0.13}, {"member": "at the two atoms of one dimer (bare Si and bare Si)", "r²SCAN+rVV10": 0.2, "CCSD(T) on a cluster": 0.32, "HSE06-D3(BJ)": 0.21, "rev-vdW-DF2": 0.28, "RPBE": 0.34, "ωB97M-V on a cluster": 0.33}], "agreement": {"margin": 0.03, "all methods but RPBE and CCSD(T) on a cluster and ωB97M-V on a cluster": {"on_each_member's_sign": {"agree": 1, "disagree": 0, "too_close_to_tell": 1}, "on_each_pair's_order": {"agree": 1, "disagree": 0}}, "all methods": {"on_each_member's_sign": {"agree": 1, "disagree": 0, "too_close_to_tell": 1}, "on_each_pair's_order": {"agree": 1, "disagree": 0}}, "HSE06-D3(BJ) against r²SCAN+rVV10": {"on_each_member's_sign": {"agree": 2, "disagree": 0}, "on_each_pair's_order": {"agree": 1, "disagree": 0}, "mean_difference": 0.01, "mean_absolute_difference_as_percent_of_the_mean_size": 5.7, "mean_absolute_difference_in_changes_between_members_as_percent_of_their_mean_size": 0.0}, "rev-vdW-DF2 against r²SCAN+rVV10": {"on_each_member's_sign": {"agree": 1, "disagree": 0, "too_close_to_tell": 1}, "on_each_pair's_order": {"agree": 1, "disagree": 0}, "mean_difference": -0.035, "mean_absolute_difference_as_percent_of_the_mean_size": 65.7, "mean_absolute_difference_in_changes_between_members_as_percent_of_their_mean_size": 460.0}, "RPBE against r²SCAN+rVV10": {"on_each_member's_sign": {"agree": 2, "disagree": 0}, "on_each_pair's_order": {"agree": 1, "disagree": 0}, "mean_difference": 0.06, "mean_absolute_difference_as_percent_of_the_mean_size": 45.7, "mean_absolute_difference_in_changes_between_members_as_percent_of_their_mean_size": 320.0}}}, {"quantity": "the saddle's energy from the gas, in eV", "methods_and_checks": [{"for": ["at neighbouring atoms of two dimers in one row (bare Si and bare Si)"], "about": "Plane-wave PAW DFT on slabs in the DFT code, with no zero-point terms. A learned potential proposed the structures, r²SCAN+rVV10 converged them, and any other method is a single point on those. This sort of step missed our check against measurements. Against 3 measured activation energies of hydrides' and HCl's sticking on Si(001) and Ge(001), with zero-point terms added and the lowest of our mechanisms for each, r²SCAN+rVV10 was off by 0.33 eV on average (98% of their mean size), and too low in each. On the same structures the error was 0.26 eV (77%) in HSE06-D3(BJ), 0.21 eV (62%) in rev-vdW-DF2, 0.19 eV (57%) in RPBE. An apparent activation energy of sticking is only a rough measure of the saddle's energy from the gas. RPBE has no dispersion term, so can put a state that dispersion binds, as it does a large adsorbed molecule, far too high. The methods' agreement is therefore also counted without it."}, {"for": ["at the two atoms of one dimer (bare Si and bare Si)"], "about": "Plane-wave PAW DFT on slabs in the DFT code, with no zero-point terms. A learned potential proposed the structures, r²SCAN+rVV10 converged them, and any other method is a single point on those. This sort of step missed our check against measurements. Against 3 measured activation energies of hydrides' and HCl's sticking on Si(001) and Ge(001), with zero-point terms added and the lowest of our mechanisms for each, r²SCAN+rVV10 was off by 0.33 eV on average (98% of their mean size), and too low in each. On the same structures the error was 0.26 eV (77%) in HSE06-D3(BJ), 0.21 eV (62%) in rev-vdW-DF2, 0.19 eV (57%) in RPBE. An apparent activation energy of sticking is only a rough measure of the saddle's energy from the gas. RPBE has no dispersion term, so can put a state that dispersion binds, as it does a large adsorbed molecule, far too high. The methods' agreement is therefore also counted without it. A value “on a cluster” is a hybrid's on the slab, corrected to the named method on a cluster that is cut from it, and so isn't independent of that hybrid's."}], "members": [{"member": "at neighbouring atoms of two dimers in one row (bare Si and bare Si)", "note": "Its own record lists a doubt. Its saddle is very loose, or another motion's.", "r²SCAN+rVV10": -0.09, "HSE06-D3(BJ)": -0.2, "rev-vdW-DF2": -0.3, "RPBE": 0.13}, {"member": "at the two atoms of one dimer (bare Si and bare Si)", "r²SCAN+rVV10": -0.1, "CCSD(T) on a cluster": 0.08, "HSE06-D3(BJ)": -0.2, "rev-vdW-DF2": 0.0, "RPBE": 0.34, "ωB97M-V on a cluster": -0.03}], "agreement": {"margin": 0.03, "all methods but RPBE and CCSD(T) on a cluster and ωB97M-V on a cluster": {"on_each_member's_sign": {"agree": 1, "disagree": 0, "too_close_to_tell": 1}, "on_each_pair's_order": {"agree": 0, "disagree": 0, "too_close_to_tell": 1}}, "all methods": {"on_each_member's_sign": {"agree": 0, "disagree": 2}, "on_each_pair's_order": {"agree": 0, "disagree": 0, "too_close_to_tell": 1}}, "HSE06-D3(BJ) against r²SCAN+rVV10": {"on_each_member's_sign": {"agree": 2, "disagree": 0}, "on_each_pair's_order": {"agree": 0, "disagree": 0, "too_close_to_tell": 1}, "mean_difference": -0.105, "mean_absolute_difference_as_percent_of_the_mean_size": 110.5, "mean_absolute_difference_in_changes_between_members_as_percent_of_their_mean_size": null}, "rev-vdW-DF2 against r²SCAN+rVV10": {"on_each_member's_sign": {"agree": 1, "disagree": 0, "too_close_to_tell": 1}, "on_each_pair's_order": {"agree": 0, "disagree": 0, "too_close_to_tell": 1}, "mean_difference": -0.055, "mean_absolute_difference_as_percent_of_the_mean_size": 163.2, "mean_absolute_difference_in_changes_between_members_as_percent_of_their_mean_size": null}, "RPBE against r²SCAN+rVV10": {"on_each_member's_sign": {"agree": 0, "disagree": 2}, "on_each_pair's_order": {"agree": 0, "disagree": 0, "too_close_to_tell": 1}, "mean_difference": 0.33, "mean_absolute_difference_as_percent_of_the_mean_size": 347.4, "mean_absolute_difference_in_changes_between_members_as_percent_of_their_mean_size": null}}}, {"quantity": "the adsorption energy, in eV", "methods_and_checks": [{"for": ["at neighbouring atoms of two dimers in one row (bare Si and bare Si)"], "about": "Plane-wave PAW DFT on slabs in the DFT code, with no zero-point terms. A learned potential proposed the structures, r²SCAN+rVV10 converged them, and any other method is a single point on those. This sort of step missed our check against measurements. Against 3 measured activation energies of hydrides' and HCl's sticking on Si(001) and Ge(001), with zero-point terms added and the lowest of our mechanisms for each, r²SCAN+rVV10 was off by 0.33 eV on average (98% of their mean size), and too low in each. On the same structures the error was 0.26 eV (77%) in HSE06-D3(BJ), 0.21 eV (62%) in rev-vdW-DF2, 0.19 eV (57%) in RPBE. An apparent activation energy of sticking is only a rough measure of the saddle's energy from the gas. RPBE has no dispersion term, so can put a state that dispersion binds, as it does a large adsorbed molecule, far too high. The methods' agreement is therefore also counted without it."}, {"for": ["at the two atoms of one dimer (bare Si and bare Si)"], "about": "Plane-wave PAW DFT on slabs in the DFT code, with no zero-point terms. A learned potential proposed the structures, r²SCAN+rVV10 converged them, and any other method is a single point on those. This sort of step missed our check against measurements. Against 3 measured activation energies of hydrides' and HCl's sticking on Si(001) and Ge(001), with zero-point terms added and the lowest of our mechanisms for each, r²SCAN+rVV10 was off by 0.33 eV on average (98% of their mean size), and too low in each. On the same structures the error was 0.26 eV (77%) in HSE06-D3(BJ), 0.21 eV (62%) in rev-vdW-DF2, 0.19 eV (57%) in RPBE. An apparent activation energy of sticking is only a rough measure of the saddle's energy from the gas. RPBE has no dispersion term, so can put a state that dispersion binds, as it does a large adsorbed molecule, far too high. The methods' agreement is therefore also counted without it. A value “on a cluster” is a hybrid's on the slab, corrected to the named method on a cluster that is cut from it, and so isn't independent of that hybrid's."}], "members": [{"member": "at neighbouring atoms of two dimers in one row (bare Si and bare Si)", "note": "Its own record lists a doubt.", "r²SCAN+rVV10": -0.24, "HSE06-D3(BJ)": -0.36, "rev-vdW-DF2": -0.29, "RPBE": 0.11}, {"member": "at the two atoms of one dimer (bare Si and bare Si)", "r²SCAN+rVV10": -0.3, "CCSD(T) on a cluster": -0.24, "HSE06-D3(BJ)": -0.41, "rev-vdW-DF2": -0.29, "RPBE": 0.07, "ωB97M-V on a cluster": -0.36}], "agreement": {"margin": 0.03, "all methods but RPBE and CCSD(T) on a cluster and ωB97M-V on a cluster": {"on_each_member's_sign": {"agree": 2, "disagree": 0}, "on_each_pair's_order": {"agree": 0, "disagree": 0, "too_close_to_tell": 1}}, "all methods": {"on_each_member's_sign": {"agree": 0, "disagree": 2}, "on_each_pair's_order": {"agree": 0, "disagree": 0, "too_close_to_tell": 1}}, "HSE06-D3(BJ) against r²SCAN+rVV10": {"on_each_member's_sign": {"agree": 2, "disagree": 0}, "on_each_pair's_order": {"agree": 1, "disagree": 0}, "mean_difference": -0.115, "mean_absolute_difference_as_percent_of_the_mean_size": 42.6, "mean_absolute_difference_in_changes_between_members_as_percent_of_their_mean_size": 16.7}, "rev-vdW-DF2 against r²SCAN+rVV10": {"on_each_member's_sign": {"agree": 2, "disagree": 0}, "on_each_pair's_order": {"agree": 0, "disagree": 0, "too_close_to_tell": 1}, "mean_difference": -0.02, "mean_absolute_difference_as_percent_of_the_mean_size": 11.1, "mean_absolute_difference_in_changes_between_members_as_percent_of_their_mean_size": 100.0}, "RPBE against r²SCAN+rVV10": {"on_each_member's_sign": {"agree": 0, "disagree": 2}, "on_each_pair's_order": {"agree": 1, "disagree": 0}, "mean_difference": 0.36, "mean_absolute_difference_as_percent_of_the_mean_size": 133.3, "mean_absolute_difference_in_changes_between_members_as_percent_of_their_mean_size": 33.3}}}, {"quantity": "the reaction energy, in eV", "methods_and_checks": [{"for": ["at neighbouring atoms of two dimers in one row (bare Si and bare Si)"], "about": "Plane-wave PAW DFT on slabs in the DFT code, with no zero-point terms. A learned potential proposed the structures, r²SCAN+rVV10 converged them, and any other method is a single point on those. This sort of step missed our check against measurements. Against 3 measured activation energies of hydrides' and HCl's sticking on Si(001) and Ge(001), with zero-point terms added and the lowest of our mechanisms for each, r²SCAN+rVV10 was off by 0.33 eV on average (98% of their mean size), and too low in each. On the same structures the error was 0.26 eV (77%) in HSE06-D3(BJ), 0.21 eV (62%) in rev-vdW-DF2, 0.19 eV (57%) in RPBE. An apparent activation energy of sticking is only a rough measure of the saddle's energy from the gas. RPBE has no dispersion term, so can put a state that dispersion binds, as it does a large adsorbed molecule, far too high. The methods' agreement is therefore also counted without it."}, {"for": ["at the two atoms of one dimer (bare Si and bare Si)"], "about": "Plane-wave PAW DFT on slabs in the DFT code, with no zero-point terms. A learned potential proposed the structures, r²SCAN+rVV10 converged them, and any other method is a single point on those. This sort of step missed our check against measurements. Against 3 measured activation energies of hydrides' and HCl's sticking on Si(001) and Ge(001), with zero-point terms added and the lowest of our mechanisms for each, r²SCAN+rVV10 was off by 0.33 eV on average (98% of their mean size), and too low in each. On the same structures the error was 0.26 eV (77%) in HSE06-D3(BJ), 0.21 eV (62%) in rev-vdW-DF2, 0.19 eV (57%) in RPBE. An apparent activation energy of sticking is only a rough measure of the saddle's energy from the gas. RPBE has no dispersion term, so can put a state that dispersion binds, as it does a large adsorbed molecule, far too high. The methods' agreement is therefore also counted without it. A value “on a cluster” is a hybrid's on the slab, corrected to the named method on a cluster that is cut from it, and so isn't independent of that hybrid's."}], "members": [{"member": "at neighbouring atoms of two dimers in one row (bare Si and bare Si)", "note": "Its own record lists a doubt.", "r²SCAN+rVV10": -2.48, "HSE06-D3(BJ)": -2.61, "rev-vdW-DF2": -2.46, "RPBE": -2.08}, {"member": "at the two atoms of one dimer (bare Si and bare Si)", "r²SCAN+rVV10": -2.36, "CCSD(T) on a cluster": -2.33, "HSE06-D3(BJ)": -2.45, "rev-vdW-DF2": -2.15, "RPBE": -1.8, "ωB97M-V on a cluster": -2.38}], "agreement": {"margin": 0.03, "all methods but RPBE and CCSD(T) on a cluster and ωB97M-V on a cluster": {"on_each_member's_sign": {"agree": 2, "disagree": 0}, "on_each_pair's_order": {"agree": 1, "disagree": 0}}, "all methods": {"on_each_member's_sign": {"agree": 2, "disagree": 0}, "on_each_pair's_order": {"agree": 1, "disagree": 0}}, "HSE06-D3(BJ) against r²SCAN+rVV10": {"on_each_member's_sign": {"agree": 2, "disagree": 0}, "on_each_pair's_order": {"agree": 1, "disagree": 0}, "mean_difference": -0.11, "mean_absolute_difference_as_percent_of_the_mean_size": 4.5, "mean_absolute_difference_in_changes_between_members_as_percent_of_their_mean_size": 33.3}, "rev-vdW-DF2 against r²SCAN+rVV10": {"on_each_member's_sign": {"agree": 2, "disagree": 0}, "on_each_pair's_order": {"agree": 1, "disagree": 0}, "mean_difference": 0.115, "mean_absolute_difference_as_percent_of_the_mean_size": 4.8, "mean_absolute_difference_in_changes_between_members_as_percent_of_their_mean_size": 158.3}, "RPBE against r²SCAN+rVV10": {"on_each_member's_sign": {"agree": 2, "disagree": 0}, "on_each_pair's_order": {"agree": 1, "disagree": 0}, "mean_difference": 0.48, "mean_absolute_difference_as_percent_of_the_mean_size": 19.8, "mean_absolute_difference_in_changes_between_members_as_percent_of_their_mean_size": 133.3}}}]}